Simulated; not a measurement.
{"material": "P-3m1 Sb₂Te(0001) on Pm-3m ScAl₃(111)", "family": "joints between two conductors", "design": {"substrate": "ScAl3", "film": "Sb2Te", "fit": 1}, "method": "One abrupt interface between two stoichiometric slabs in vacuum, at 0 K, with the film strained to the substrate. Indices are on the axes of each space group's standard setting. Each crystal was relaxed beforehand in r²SCAN+rVV10 in VASP. The learned potential PET-MAD ranked its faces and endings, and with D3 chose the arrangement, and but for magnetic metals and some other magnets set the film's thinning and inner displacements and each slab's far face, which DFT holds as they are. r²SCAN+rVV10 in our DFT code (PAW, 480 eV, dipole correction) relaxed up to 6 Å on each side of the interface, and the same atoms of each slab alone, for up to three pairs of endings. The values are those of the pair with the highest work of separation less the cost of its two cuts, which is the potential's less what the bare slabs gain in DFT.", "check_against_measurements": {"summary": "The works were compared with published values for 30 pairs. The 6 pairs of solid elements, whose values rest on estimated surface energies, were 0.27 J/m² off (root mean square), but the 24 of a metal on a carbide, nitride or boride, mostly measured as liquid drops and then raised by 28% (the median by which the solid metals' calculated surface energies exceed their liquids' measured surface tensions), were 1.3 J/m² too high on average, and their differences hardly beat predicting none (1.15 against 1.26 J/m²). The work functions of 41 faces, nearly all of elements, were 0.31 eV off, and 0.11 eV too low on average. Works between other compounds, and the distance, are unchecked. About a fifth of the library was added after this comparison: most of its magnets, ordered alloys and semimetals, every crystal of over 24 atoms, and those with Pr, Nd or a noble gas.", "properties": {"work of separation": {"bar": "missed, with an error in a change of 1.18 J/m², against a bar of 0.45 and 1.44 for predicting no change", "least_change_taken_as_resolved": "1.45 J/m²"}, "contact potential": {"bar": "missed, with an error in a change of 0.41 eV, against a bar of 0.30 and 0.82 for predicting no change", "least_change_taken_as_resolved": "0.45 eV"}}}, "warnings": ["Nothing tests how far the two crystals would react in time, or whether this interface could be grown. Other faces, endings or oxygen contents can give very different values."], "caution": "Some of these results are doubtful; see the notes after them.", "substrate": {"formula": "ScAl3", "space_group": "Pm-3m", "lattice_lengths_A": [4.079, 4.079, 4.079], "face": "(111)", "cells_in_the_ending": 1, "outer_planes_before_relaxing": "ScAl₃, ScAl₃ at 2.4 Å", "on_the_relaxed_bare_face": "each element's outermost atom lies at a depth of 0.0 Å for Al and 0.2 Å for Sc", "bare_work_function_eV": 4.37}, "film": {"formula": "Sb2Te", "space_group": "P-3m1", "lattice_lengths_A": [4.316, 4.316, 17.768], "face": "(0001)", "cells_in_the_ending": 1, "outer_planes_before_relaxing": "Sb, Sb at 1.5 Å", "on_the_relaxed_bare_face": "each element's outermost atom lies at a depth of 0.0 Å for Sb and 7.8 Å for Te", "note": "The lattice lengths are the unstrained crystal's, and the bare levels the strained film's.", "bare_work_function_eV": 4.46}, "fit": "7 cells of Sb₂Te(0001) on 4 of ScAl₃(111), with [1-540] along [10-1], in 115.3 Å² and 143 atoms; the film is strained by +1.1% and +1.1% in the plane and −1.4% along its normal", "values": {"work_of_separation_J_per_m2": 0.87, "shortest_distance_across_A": 2.79, "contact_potential_eV": 0.09}, "standard_errors": {"contact_potential_eV": 0.06}, "definitions": {"work_of_separation_J_per_m2": "The energy to part the interface into two relaxed slabs, with the film still strained.", "shortest_distance_across_A": "The shortest distance between an atom of the substrate and one of the film.", "contact_potential_eV": "The film's work function less the substrate's, on the bare faces that join.", "standard_errors": "Rough allowances for tied endings, a field in a slab, charge in r²SCAN's bands or a semimetal's gap on the k-mesh. They aren't statistical, and leave out the method's own error."}, "search": ["the learned potential PET-MAD, with D3's dispersion, relaxed 32 placings of 2 pairs of endings, and has a work of separation of 1.08 J/m² for this one", "ScAl₃ ends, before relaxing and in one cell of its face, in ScAl₃, ScAl₃ at 2.4 Å", "Sb₂Te ends, before relaxing and in one cell of its face, in Sb, Sb at 1.5 Å"], "other_endings": ["in the same DFT with Sb₂Te ending in Te, Sb at 1.7 Å, which ranks 0.14 J/m² behind: contact potential +0.19 eV and work of separation 0.73 J/m², with a bare work function of 4.56 eV for Sb₂Te and Te–Al nearest across (its joined cell's furthest atom, of Te, moved 0.29 Å)"], "bonding": "shortest distance across 2.79 Å (Sb–Al, the film's atom first); contacts within 1.17 times their covalent radii and 0.7 Å of both atoms' shortest: Sb–Al 5.2 per nm² at 2.79–2.85 Å, Sb–Sc 6.1 per nm² at 2.82–3.36 Å", "structure": {"cell_A": [[11.538, 0.0, 0.0], [-5.769, 9.993, 0.0], [0.0, 0.0, 40.32]], "symbols": "Sc Al Al Al Sc Al Al Al Sc Al Al Al Sc Al Al Al Sc Al Al Al Sc Al Al Al Sc Al Al Al Sc Al Al Al Sc Al Al Al Sc Al Al Al Sc Al Al Al Sc Al Al Al Sc Al Al Al Sc Al Al Al Sc Al Al Al Sc Al Al Al Sc Al Al Al Sc Al Al Al Sc Al Al Al Sc Al Al Al Te Sb Te Sb Te Sb Sb Sb Sb Te Sb Te Sb Te Sb Sb Sb Sb Te Sb Te Sb Te Sb Sb Sb Sb Te Sb Te Sb Te Sb Sb Sb Sb Te Sb Te Sb Te Sb Sb Sb Sb Te Sb Te Sb Te Sb Sb Sb Sb Te Sb Te Sb Te Sb Sb Sb Sb", "substrate_atoms": 80, "positions_from_the_learned_potential_A": [[-0.0, 3.33, 6.81], [4.31, 0.85, 6.72], [2.88, 3.31, 6.72], [1.46, 0.85, 6.72], [11.54, 0.0, 9.18], [1.45, 2.49, 9.12], [2.88, 0.01, 9.12], [10.08, 2.49, 9.12], [2.88, 1.67, 11.5], [-1.44, 4.16, 11.5], [-0.0, 1.67, 11.5], [1.44, 4.16, 11.5], [0.0, 3.33, 13.84], [4.3, 0.85, 13.82], [2.89, 3.33, 13.9], [1.43, 0.82, 13.87], [5.77, 9.99, 16.3], [1.46, 2.44, 16.21], [2.91, 0.06, 16.25], [10.04, 2.51, 16.21], [-2.89, 8.33, 6.81], [1.42, 5.84, 6.72], [-0.0, 8.3, 6.72], [-1.43, 5.84, 6.72], [8.65, 5.0, 9.18], [-1.43, 7.49, 9.12], [-0.0, 5.01, 9.12], [7.2, 7.49, 9.12], [0.0, 6.66, 11.5], [-4.33, 9.16, 11.5], [-2.88, 6.66, 11.5], [-1.44, 9.16, 11.5], [-2.88, 8.34, 13.84], [1.46, 5.82, 13.87], [-0.0, 8.3, 13.82], [-1.44, 5.83, 13.91], [8.65, 5.0, 16.3], [-1.42, 7.52, 16.28], [0.04, 5.03, 16.22], [7.17, 7.44, 16.21], [5.76, 3.33, 6.81], [10.08, 0.85, 6.72], [8.65, 3.31, 6.72], [7.23, 0.85, 6.72], [5.77, 0.0, 9.18], [7.22, 2.49, 9.12], [8.65, 0.01, 9.12], [4.31, 2.49, 9.12], [8.65, 1.67, 11.5], [4.33, 4.16, 11.5], [5.77, 1.67, 11.5], [7.21, 4.16, 11.5], [5.78, 3.32, 13.84], [10.09, 0.83, 13.91], [8.65, 3.35, 13.87], [7.24, 0.84, 13.82], [-0.0, 9.99, 16.05], [7.25, 2.45, 16.25], [2.85, 9.99, 16.28], [4.34, 2.47, 16.27], [2.88, 8.33, 6.81], [7.19, 5.84, 6.72], [5.77, 8.3, 6.72], [4.34, 5.84, 6.72], [2.88, 5.0, 9.18], [4.34, 7.49, 9.12], [5.77, 5.01, 9.12], [1.43, 7.49, 9.12], [5.77, 6.66, 11.5], [1.44, 9.16, 11.5], [2.88, 6.66, 11.5], [4.33, 9.16, 11.5], [2.87, 8.32, 13.84], [7.22, 5.82, 13.87], [5.77, 8.34, 13.87], [4.31, 5.82, 13.87], [2.89, 4.99, 16.3], [4.39, 7.49, 16.21], [5.74, 5.05, 16.2], [1.38, 7.48, 16.25], [-1.7, 8.11, 33.6], [3.25, 0.5, 31.95], [5.72, 0.02, 30.0], [-1.7, 8.11, 28.1], [3.25, 0.49, 26.44], [5.72, 0.02, 23.93], [-1.71, 8.12, 22.41], [3.28, 0.59, 20.33], [5.72, 0.02, 18.88], [0.77, 0.97, 33.6], [-0.05, 3.36, 31.95], [2.42, 2.88, 30.0], [0.77, 0.97, 28.1], [-0.05, 3.35, 26.44], [2.42, 2.87, 23.93], [0.73, 0.96, 22.41], [-0.05, 3.35, 20.38], [2.4, 3.0, 18.78], [5.72, 6.68, 33.6], [4.9, 9.06, 31.95], [-4.17, 8.59, 30.0], [5.72, 6.68, 28.1], [4.9, 9.06, 26.44], [-4.17, 8.58, 23.93], [5.72, 6.68, 22.43], [4.96, 9.02, 20.32], [-4.13, 8.71, 18.75], [9.01, 3.82, 33.6], [-3.34, 6.21, 31.95], [-0.87, 5.73, 30.0], [9.02, 3.83, 28.1], [-3.35, 6.2, 26.44], [-0.88, 5.73, 23.93], [9.02, 3.87, 22.42], [-3.41, 6.18, 20.32], [-0.98, 5.66, 18.77], [2.42, 9.53, 33.6], [7.37, 1.93, 31.95], [9.84, 1.45, 30.0], [2.42, 9.54, 28.1], [7.37, 1.92, 26.44], [9.84, 1.45, 23.93], [2.42, 9.52, 22.41], [7.44, 1.84, 20.33], [9.96, 1.39, 18.77], [1.6, 5.25, 33.6], [0.78, 7.64, 31.95], [3.25, 7.16, 30.0], [1.6, 5.25, 28.1], [0.77, 7.63, 26.44], [3.24, 7.16, 23.93], [1.63, 5.23, 22.41], [0.68, 7.61, 20.32], [3.14, 7.12, 18.74], [4.89, 2.4, 33.6], [4.07, 4.78, 31.95], [6.54, 4.3, 30.0], [4.9, 2.4, 28.1], [4.07, 4.78, 26.44], [6.54, 4.3, 23.93], [4.92, 2.4, 22.41], [4.09, 4.85, 20.32], [6.64, 4.22, 18.74]], "relaxed_positions_A": [[-0.0, 3.33, 6.81], [4.31, 0.85, 6.72], [2.88, 3.31, 6.72], [1.46, 0.85, 6.72], [11.54, 0.0, 9.18], [1.45, 2.49, 9.12], [2.88, 0.01, 9.12], [10.08, 2.49, 9.12], [2.88, 1.67, 11.5], [-1.44, 4.16, 11.5], [0.0, 1.67, 11.5], [1.44, 4.16, 11.5], [0.0, 3.33, 13.88], [4.31, 0.86, 13.84], [2.9, 3.32, 13.92], [1.43, 0.83, 13.86], [5.77, 9.98, 16.31], [1.46, 2.43, 16.22], [2.93, 0.08, 16.22], [10.04, 2.51, 16.22], [-2.89, 8.33, 6.81], [1.42, 5.84, 6.72], [-0.0, 8.3, 6.72], [-1.43, 5.84, 6.72], [8.65, 5.0, 9.18], [-1.43, 7.49, 9.12], [-0.0, 5.01, 9.12], [7.2, 7.49, 9.12], [0.0, 6.66, 11.5], [-4.33, 9.16, 11.5], [-2.88, 6.66, 11.5], [-1.44, 9.16, 11.5], [-2.89, 8.34, 13.86], [1.46, 5.82, 13.87], [-0.01, 8.31, 13.83], [-1.43, 5.85, 13.92], [8.66, 5.01, 16.31], [-1.45, 7.55, 16.3], [0.07, 5.04, 16.23], [7.18, 7.44, 16.18], [5.76, 3.33, 6.81], [10.08, 0.85, 6.72], [8.65, 3.31, 6.72], [7.23, 0.85, 6.72], [5.77, 0.0, 9.18], [7.22, 2.49, 9.12], [8.65, 0.01, 9.12], [4.31, 2.49, 9.12], [8.65, 1.67, 11.5], [4.33, 4.16, 11.5], [5.77, 1.67, 11.5], [7.21, 4.16, 11.5], [5.79, 3.33, 13.86], [10.08, 0.83, 13.92], [8.66, 3.35, 13.87], [7.24, 0.83, 13.84], [0.0, 9.99, 16.09], [7.27, 2.43, 16.22], [2.85, 9.96, 16.29], [4.39, 2.48, 16.3], [2.88, 8.33, 6.81], [7.19, 5.84, 6.72], [5.77, 8.3, 6.72], [4.34, 5.84, 6.72], [2.88, 5.0, 9.18], [4.34, 7.49, 9.12], [5.77, 5.01, 9.12], [1.43, 7.49, 9.12], [5.77, 6.66, 11.5], [1.44, 9.16, 11.5], [2.88, 6.66, 11.5], [4.33, 9.16, 11.5], [2.88, 8.32, 13.86], [7.23, 5.83, 13.87], [5.77, 8.34, 13.86], [4.32, 5.82, 13.87], [2.9, 4.99, 16.31], [4.4, 7.49, 16.18], [5.75, 5.06, 16.18], [1.36, 7.48, 16.23], [-1.7, 8.09, 33.72], [3.25, 0.49, 32.06], [5.72, 0.01, 30.12], [-1.7, 8.09, 28.22], [3.25, 0.48, 26.56], [5.72, 0.0, 24.05], [-1.7, 8.09, 22.52], [3.31, 0.58, 20.37], [5.74, 0.0, 18.92], [0.77, 0.95, 33.72], [-0.05, 3.34, 32.06], [2.42, 2.86, 30.12], [0.78, 0.96, 28.22], [-0.05, 3.33, 26.56], [2.42, 2.86, 24.05], [0.75, 0.95, 22.53], [-0.05, 3.35, 20.41], [2.4, 2.95, 18.79], [5.72, 6.66, 33.72], [4.9, 9.05, 32.06], [-4.17, 8.57, 30.12], [5.72, 6.67, 28.22], [4.9, 9.04, 26.56], [-4.17, 8.57, 24.05], [5.72, 6.66, 22.52], [5.04, 9.02, 20.31], [-4.05, 8.62, 18.76], [9.01, 3.81, 33.72], [-3.34, 6.2, 32.06], [-0.87, 5.72, 30.12], [9.02, 3.81, 28.22], [-3.35, 6.19, 26.56], [-0.88, 5.71, 24.05], [9.02, 3.83, 22.53], [-3.46, 6.07, 20.29], [-0.96, 5.66, 18.78], [2.42, 9.52, 33.72], [7.37, 1.91, 32.06], [9.84, 1.43, 30.12], [2.42, 9.52, 28.22], [7.37, 1.91, 26.56], [9.84, 1.43, 24.05], [2.42, 9.52, 22.52], [7.43, 1.81, 20.4], [9.93, 1.41, 18.81], [1.6, 5.24, 33.72], [0.78, 7.62, 32.06], [3.25, 7.14, 30.12], [1.6, 5.24, 28.22], [0.78, 7.62, 26.56], [3.24, 7.14, 24.05], [1.61, 5.22, 22.54], [0.66, 7.6, 20.37], [3.16, 7.23, 18.73], [4.89, 2.38, 33.72], [4.07, 4.77, 32.06], [6.54, 4.29, 30.12], [4.9, 2.38, 28.22], [4.07, 4.76, 26.56], [6.54, 4.29, 24.05], [4.89, 2.39, 22.53], [4.02, 4.91, 20.28], [6.52, 4.14, 18.74]], "largest_force_eV_per_A": 0.035}, "notes_on_the_results": {"warnings": ["Sb₂Te has few states at its Fermi level, which its faces, strain or doping can therefore move, and it's calculated without spin–orbit coupling. On this k-mesh its slab shows a gap of 0.11 eV, within which that level is unsure, and the standard errors allow half of it."]}, "run_times": ["structure search with the learned potential PET-MAD and D3 (143 atoms): 209 s on 16 vCPUs (AMD EPYC).", "r²SCAN+rVV10 relaxation of a slab in our DFT code, 5 runs (63 to 143 atoms): 36 to 340 s each on 16 vCPUs (AMD EPYC, Intel Xeon).", "r²SCAN+rVV10 single point of a slab in our DFT code, 2 runs (143 atoms): 406 to 411 s each on 60 vCPUs (Intel Xeon).", "r²SCAN+rVV10 single point of a slab in our DFT code, 3 runs (63 to 80 atoms): 55 to 185 s each on 16 vCPUs (AMD EPYC)."]}